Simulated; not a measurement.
{"formula": "NbN", "space_group": "I4_1md", "property": "band gap under pressure", "method": {"name": "r²SCAN, from cells of slightly less and more volume with the shape and atoms relaxed, at 0 K", "program": "dft", "known_error": "In our tests of r²SCAN on nine mostly stiff crystals without moments, the gap's dE/d ln V was on average 1.0 eV from the measured one and its dE/dP 7 meV per GPa, though a soft crystal's error per GPa can be many times that."}, "caution": "Some of these results are doubtful; see the notes after them.", "structure": {"cell": {"a": 2.904, "c": 10.308}, "sites": [["Nb", "4a", 0, 0, 0], ["N", "4a", 0, 0, 0.4184]], "relaxed_in": "r²SCAN", "starting_structure": "a calculated one from the Alexandria database"}, "values": {"gap_slope_with_pressure_meV_per_GPa": -3.8, "gap_slope_with_log_volume_eV": 1.27, "least_direct_gap_slope_with_log_volume_eV": -0.58, "hydrostatic_bulk_modulus_GPa": 331}, "measured": ["Measured on NbN (hexagonal epsilon, P63/mmc): bulk modulus 373 GPa (ceramic, 300 K, ultrasonic measurements).", "Measured on NbN (hexagonal epsilon-NbN, P63/mmc): bulk modulus 373.3 GPa (ceramic, 300 K, ultrasonic interferometry)."], "ground_state": {"method": "r²SCAN", "program": "dft", "energy_above_hull_meV_per_atom": 40, "band_gap_eV": 0.51, "magnetic_order": "none"}, "notes_on_the_results": {"notes": ["With 2% less and more volume (steps of 0.02 in ln V), and the shape and atoms relaxed, the pressure changes by +6.90 and −6.33 GPa, which is a bulk modulus of 331 GPa. Each 1% of volume changes a by 0.32% and c by 0.37%.", "The r²SCAN gap changes by −27 meV when squeezed and by +24 meV when stretched, so dE/d ln V is 1.27 eV and dE/dP is −3.8 meV per GPa.", "The least direct gap changes by +11 meV when squeezed and by −12 meV when stretched, so its dE/d ln V is −0.58 eV and its dE/dP is 1.7 meV per GPa.", "A slope of under 1 eV in the volume is within the method's error, so even its sign is unsure.", "The remaining notes are on the crystal's structure and ground state.", "The crystal lies 40 meV per atom above another structure of this formula, one built by analogy with a form of TaN, in space group P-62m.", "Another structure of this formula, one from the Materials Project in space group P-6m2, lies 34 meV per atom below the crystal.", "At its size, the gap in r²SCAN is typically 20 to 40% too narrow, by our tests, and can be under half the real one."]}, "run_times": {"this_property": ["r²SCAN relaxation in a fixed cell, 5 runs (4 atoms, 972 k-points): from 7 s (1 step) to 9 s (2 steps) on 4 vCPUs (AMD EPYC), summing to 41 s.", "r²SCAN single point with band energies, 3 runs (4 atoms, 512 k-points, bands at 59 k-points): 6 to 7 s each on 4 vCPUs (AMD EPYC), summing to 19 s.", "Together these used 4.0 vCPU-minutes."]}}